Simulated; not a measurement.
{"material": "amorphous SiO₂/largely crystalline HfO₂ with an oxide layer of 50% Dy and 50% Ra", "family": "dipole layers between amorphous silica and largely crystalline hafnia", "design": {"dopant": "Dy", "codopant": "Ra", "share": 50}, "added_cations_1e14_per_cm2": {"Dy": 3.63, "Ra": 3.63}, "method": "Learned potentials made this structure. NEP89 quenched the two films, and PET-MAD relaxed them, and then, with every mass set to 25 u, melted the middle of the stack at 5000 K, held it at 3200 K for 4.5 ps, cooled it to 1400 K in 9 ps and then to 100 K, and relaxed it. r²SCAN in our DFT code at 500 eV (PAW, Γ point, dipole correction) then relaxed it for up to 12 steps, towards 0.12 eV/Å. Atoms tagged 0 stayed where the potentials put them, and those tagged 2 moved as one body. The undoped stacks' and crystalline oxides' values were calculated beforehand in our DFT code, with the same PAW files. A threshold shift is the vacuum step of a blank, which is the same stack with a layer of HfO₂, less this stack's. The learned potential is poor for open 4f shells, so it melted Y in place of Dy, and only the DFT relaxation tells the two apart. There Dy is trivalent, with its 4f electrons held in the core, so their levels are left out of the gap.", "check_against_measurements": "This method missed its check: for six elements, differences between mean shifts were 0.32 V off, where 0.25 was allowed and predicting no change gives 0.44. That supports a large change's direction, and not its size. The other quantities are unchecked. Measured with Dy alone, in other stacks: about −0.25 V from a 1 nm cap, of which an unknown share reached the interface (Van Elshocht et al., Journal of Vacuum Science and Technology B 27, 209, 2009). No measured shift was compared for Ra.", "limits": "There is no silicon channel, gate metal or fixed charge, and the layer was put at the interface by hand. The potentials have no explicit long-range electrostatics. PET-MAD's energies favour large dipoles more than r²SCAN's do, so it probably exaggerates differences between layers. The slab's free faces can set its gap. The melt's height is fixed by an assumed volume for each oxide, which the added thickness mostly repeats.", "note": "This is one small glass. Its step scatters from glass to glass by 0.6 to 1.2 V, depending on the layer, so only the mean of many is a prediction. A state's shares are as our DFT code divides it among the atoms, and another division would give other shares.", "caution": "Some of these results are doubtful; see the notes after them.", "zero_of_the_shifts": "The blank only adds HfO₂ to HfO₂, which should shift nothing, yet its vacuum step lies 0.26 ± 0.05 V from that of the stack with no layer, for an unknown cause. So the zero of these shifts is unsure by about that much, and those from the blank were mostly more negative than the measured ones.", "threshold_shift_of_all_cells_V": {"mean": -0.805, "standard_error": 0.084, "cells": 126, "mean_from_the_stack_with_no_layer": -0.534}, "r2SCAN": {"vacuum_step_hafnia_less_silica_eV": -0.112, "slab_gap_eV": 3.666, "highest_filled_state_shares": {"Si": 0.0, "O": 0.93, "Hf": 0.04, "Dy": 0.0, "Ra": 0.02}, "lowest_empty_state_shares": {"Si": 0.12, "O": 0.65, "Hf": 0.01, "Dy": 0.1, "Ra": 0.11}, "threshold_shift_V": -2.29, "largest_force_left_eV_per_angstrom": 0.246, "dopants": {"Dy": {"effective_coordination_number": 4.28, "oxygen_bond_angstrom": 2.201, "share_of_its_oxygens_on_Si": 0.6, "share_of_its_oxygens_on_Hf": 0.47}, "Ra": {"effective_coordination_number": 6.46, "oxygen_bond_angstrom": 2.832, "share_of_its_oxygens_on_Si": 0.33, "share_of_its_oxygens_on_Hf": 0.75}}, "Si_O_Si_bridges": 41, "oxygens_on_one_Si": 14, "O_O_bonds": 0}, "structure_from_the_learned_potentials": {"cell_angstrom": [10.5, 10.5, 30.0], "elements": "Si O O O O O Si Si Si O O Si O O O O Si O Si O O Si Si O O O Si O O Si O O Si Si O Si O Si O O Si Si Si O O O O O Si O O O O O O O O O Si O O O Si O Si O Si O O O Si O Hf Hf Hf O O O O O O O O O O O O Hf Hf Hf O O Hf Hf Hf O Hf Hf O Hf Hf O O O O O Hf O O O Hf Hf O Hf O O O Hf O Hf O O O O O O O O Hf O O O O O O Hf Hf Hf O Hf O O O O O O O Dy O Ra Dy O O O Ra Dy O O Ra Dy Ra O", "tags": "111000101110100101011000000101000111100011001001010100101011011010010101222211222112211111121122212121211122111121112212211112222212212122211122111111111111111111", "positions_angstrom": [[2.2, 7.572, 11.258], [9.437, 5.151, 9.983], [5.763, 8.731, 10.248], [1.648, 9.165, 5.84], [3.771, 7.743, 5.462], [7.476, 1.032, 6.103], [9.7, 0.57, 19.884], [8.667, 5.42, 8.516], [6.502, 8.83, 13.888], [2.626, 10.003, 20.293], [5.566, 0.914, 10.604], [5.131, 8.196, 6.249], [9.674, 9.53, 12.269], [7.151, 5.95, 8.396], [3.136, 3.356, 7.405], [0.516, 0.119, 19.028], [9.757, 3.975, 6.493], [5.31, 9.434, 14.777], [4.71, 3.02, 7.377], [6.988, 3.336, 10.79], [1.606, 4.346, 9.575], [0.182, 9.459, 6.456], [2.316, 7.725, 6.158], [6.136, 0.165, 8.125], [9.752, 8.157, 6.118], [8.655, 4.036, 7.682], [6.038, 0.501, 6.565], [1.414, 8.944, 10.88], [9.465, 2.635, 5.688], [0.462, 4.922, 10.633], [4.958, 1.707, 6.439], [1.26, 6.576, 5.739], [10.224, 6.617, 6.303], [6.266, 7.549, 11.306], [3.983, 3.467, 16.071], [5.573, 2.529, 10.406], [2.781, 7.784, 12.763], [5.891, 5.716, 7.407], [1.317, 1.88, 8.706], [0.708, 3.971, 7.21], [6.296, 10.226, 9.706], [6.159, 4.429, 11.73], [0.189, 0.71, 8.865], [9.818, 6.382, 7.875], [1.565, 3.1, 15.08], [0.458, 9.828, 8.031], [9.933, 0.17, 5.74], [4.746, 3.513, 11.477], [9.016, 1.282, 6.456], [0.388, 3.929, 11.906], [6.062, 6.858, 6.233], [0.047, 0.585, 10.465], [9.345, 1.273, 8.077], [4.539, 5.926, 8.298], [3.418, 7.411, 10.158], [2.402, 7.455, 7.768], [1.326, 0.331, 12.832], [9.585, 5.311, 5.565], [0.567, 10.077, 11.626], [6.009, 5.949, 11.101], [4.741, 8.423, 7.82], [5.685, 7.823, 12.821], [2.905, 2.259, 15.641], [5.104, 2.772, 8.921], [8.187, 9.445, 11.695], [5.697, 9.625, 5.742], [1.774, 3.389, 8.276], [1.156, 6.328, 11.163], [5.662, 4.224, 6.807], [6.456, 4.422, 13.305], [3.788, 7.325, 8.575], [7.834, 10.228, 10.304], [4.405, 4.56, 24.098], [7.905, 9.812, 24.117], [6.154, 1.895, 23.002], [7.905, 0.78, 22.724], [4.311, 10.099, 18.375], [4.502, 2.16, 18.754], [6.156, 8.518, 24.486], [4.406, 3.307, 22.514], [7.908, 8.561, 22.531], [9.216, 6.458, 16.905], [6.136, 7.509, 20.933], [6.152, 5.707, 24.531], [6.151, 0.461, 24.538], [2.755, 2.151, 20.816], [4.704, 7.593, 18.736], [4.311, 8.85, 20.333], [5.674, 3.347, 17.308], [4.911, 8.657, 16.858], [6.138, 4.796, 20.797], [4.405, 0.779, 22.716], [9.515, 6.22, 19.132], [1.004, 3.742, 20.351], [4.404, 9.814, 24.113], [0.904, 0.781, 22.717], [0.904, 4.561, 24.104], [6.2, 6.225, 19.354], [4.407, 8.559, 22.53], [7.729, 3.549, 20.385], [7.903, 4.559, 24.102], [0.478, 4.948, 18.591], [2.654, 0.464, 24.534], [6.15, 2.225, 20.924], [7.023, 4.024, 15.948], [2.645, 7.55, 20.807], [2.656, 7.15, 23.011], [9.651, 3.268, 24.477], [9.587, 2.017, 20.615], [1.26, 2.568, 18.792], [4.431, 3.491, 20.42], [0.957, 8.735, 20.416], [9.658, 8.52, 24.487], [7.836, 8.89, 20.51], [9.558, 4.594, 20.561], [9.673, 9.888, 20.999], [7.905, 6.035, 22.718], [9.654, 1.898, 23.006], [6.161, 1.562, 16.457], [9.656, 7.151, 23.012], [2.656, 5.708, 24.532], [6.116, 9.965, 20.27], [7.21, 2.554, 18.597], [9.652, 7.374, 20.879], [2.746, 4.695, 20.3], [2.656, 3.268, 24.469], [0.9, 3.308, 22.52], [9.656, 0.463, 24.538], [2.655, 1.897, 23.0], [7.904, 3.308, 22.517], [6.659, 9.572, 17.281], [9.654, 5.708, 24.532], [0.906, 6.032, 22.718], [3.081, 8.571, 15.939], [0.905, 8.558, 22.53], [2.634, 1.079, 18.918], [0.904, 9.814, 24.113], [6.155, 7.15, 23.01], [6.153, 3.266, 24.471], [6.243, 0.611, 18.504], [7.766, 5.056, 18.778], [5.493, 6.781, 16.255], [4.406, 6.033, 22.713], [2.655, 8.52, 24.484], [0.49, 7.772, 18.716], [7.185, 9.987, 12.904], [2.452, 1.265, 16.844], [0.436, 2.395, 13.35], [4.922, 4.764, 18.595], [2.562, 6.084, 17.948], [7.482, 6.15, 15.741], [8.354, 0.118, 19.042], [3.494, 1.368, 14.421], [9.061, 2.185, 14.421], [3.837, 5.608, 14.04], [6.957, 2.366, 14.545], [7.858, 7.862, 11.438], [7.678, 8.067, 14.663], [9.429, 9.054, 16.749], [3.137, 9.727, 14.145], [9.865, 3.077, 17.029], [7.821, 7.618, 18.977]]}, "structure_after_r2SCAN": {"cell_angstrom": [10.5, 10.5, 30.0], "elements": "Si O O O O O Si Si Si O O Si O O O O Si O Si O O Si Si O O O Si O O Si O O Si Si O Si O Si O O Si Si Si O O O O O Si O O O O O O O O O Si O O O Si O Si O Si O O O Si O Hf Hf Hf O O O O O O O O O O O O Hf Hf Hf O O Hf Hf Hf O Hf Hf O Hf Hf O O O O O Hf O O O Hf Hf O Hf O O O Hf O Hf O O O O O O O O Hf O O O O O O Hf Hf Hf O Hf O O O O O O O Dy O Ra Dy O O O Ra Dy O O Ra Dy Ra O", "tags": "111000101110100101011000000101000111100011001001010100101011011010010101222211222112211111121122212121211122111121112212211112222212212122211122111111111111111111", "positions_angstrom": [[2.165, 7.607, 11.171], [9.417, 5.181, 9.961], [5.73, 8.742, 10.148], [1.648, 9.165, 5.84], [3.771, 7.743, 5.462], [7.476, 1.032, 6.103], [9.634, 0.19, 19.382], [8.667, 5.42, 8.516], [6.416, 8.688, 13.648], [2.494, 9.633, 19.74], [5.725, 0.924, 10.598], [5.131, 8.196, 6.249], [9.676, 9.268, 12.048], [7.151, 5.95, 8.396], [3.136, 3.356, 7.405], [0.397, -0.266, 18.462], [9.757, 3.975, 6.493], [5.229, 9.322, 14.504], [4.71, 3.02, 7.377], [7.085, 3.39, 10.597], [1.604, 4.364, 9.548], [0.182, 9.459, 6.456], [2.316, 7.725, 6.158], [6.136, 0.165, 8.125], [9.752, 8.157, 6.118], [8.655, 4.036, 7.682], [6.038, 0.501, 6.565], [1.409, 8.947, 10.642], [9.465, 2.635, 5.688], [0.444, 4.951, 10.595], [4.958, 1.707, 6.439], [1.26, 6.576, 5.739], [10.224, 6.617, 6.303], [6.194, 7.466, 11.106], [3.776, 3.316, 15.688], [5.683, 2.524, 10.369], [2.667, 7.911, 12.662], [5.891, 5.716, 7.407], [1.317, 1.88, 8.706], [0.708, 3.971, 7.21], [6.342, 10.204, 9.673], [6.278, 4.49, 11.562], [0.189, 0.71, 8.865], [9.818, 6.382, 7.875], [1.414, 2.713, 14.655], [0.458, 9.828, 8.031], [9.933, 0.17, 5.74], [4.924, 3.45, 11.516], [9.016, 1.282, 6.456], [0.302, 3.942, 11.818], [6.062, 6.858, 6.233], [0.036, 0.601, 10.472], [9.345, 1.273, 8.077], [4.539, 5.926, 8.298], [3.436, 7.391, 10.146], [2.402, 7.455, 7.768], [1.219, 0.146, 12.8], [9.585, 5.311, 5.565], [0.545, 9.953, 11.529], [5.91, 5.898, 10.803], [4.741, 8.423, 7.82], [5.598, 7.675, 12.602], [2.871, 2.057, 15.102], [5.104, 2.772, 8.921], [8.181, 9.248, 11.52], [5.697, 9.625, 5.742], [1.774, 3.389, 8.276], [1.135, 6.358, 11.082], [5.662, 4.224, 6.807], [6.716, 4.658, 13.064], [3.788, 7.325, 8.575], [7.908, 10.092, 10.141], [4.308, 4.172, 23.553], [7.808, 9.424, 23.571], [6.058, 1.508, 22.456], [7.808, 0.392, 22.179], [4.24, 9.78, 17.955], [4.375, 1.83, 18.241], [6.06, 8.13, 23.94], [4.309, 2.919, 21.968], [7.812, 8.174, 21.986], [9.139, 5.922, 16.36], [6.089, 7.116, 20.405], [6.056, 5.319, 23.986], [6.055, 0.073, 23.992], [2.635, 1.75, 20.247], [4.636, 7.262, 18.287], [4.196, 8.507, 19.849], [5.536, 3.034, 16.816], [4.947, 8.349, 16.516], [6.038, 4.414, 20.282], [4.308, 0.392, 22.171], [9.443, 5.832, 18.583], [0.891, 3.323, 19.759], [4.308, 9.426, 23.568], [0.808, 0.393, 22.172], [0.808, 4.173, 23.558], [6.126, 5.865, 18.824], [4.31, 8.172, 21.984], [7.632, 3.207, 19.862], [7.807, 4.172, 23.556], [0.425, 4.579, 18.136], [2.558, 0.076, 23.989], [6.063, 1.796, 20.34], [6.85, 3.705, 15.474], [2.55, 7.183, 20.269], [2.56, 6.762, 22.465], [9.555, 2.88, 23.932], [9.573, 1.647, 20.089], [1.191, 2.176, 18.138], [4.299, 3.163, 19.891], [0.854, 8.346, 19.872], [9.561, 8.132, 23.942], [7.76, 8.51, 19.979], [9.456, 4.209, 20.054], [9.619, 9.514, 20.499], [7.809, 5.647, 22.173], [9.557, 1.51, 22.46], [5.921, 1.288, 15.914], [9.56, 6.763, 22.466], [2.56, 5.321, 23.986], [6.014, 9.579, 19.841], [7.117, 2.228, 18.058], [9.529, 7.0, 20.338], [2.628, 4.299, 19.824], [2.559, 2.88, 23.924], [0.804, 2.92, 21.974], [9.559, 0.075, 23.993], [2.558, 1.509, 22.454], [7.808, 2.92, 21.971], [6.608, 9.384, 16.9], [9.558, 5.32, 23.986], [0.81, 5.645, 22.172], [3.132, 8.116, 15.614], [0.809, 8.171, 21.984], [2.523, 0.706, 18.356], [0.808, 9.427, 23.567], [6.059, 6.763, 22.464], [6.057, 2.878, 23.925], [6.131, 0.348, 18.192], [7.685, 4.684, 18.299], [5.585, 6.491, 15.886], [4.31, 5.645, 22.168], [2.558, 8.133, 23.938], [0.382, 7.392, 18.194], [7.139, 9.827, 12.662], [2.563, 0.758, 16.104], [0.174, 2.192, 13.002], [4.805, 4.438, 18.13], [2.515, 5.759, 17.498], [7.465, 5.78, 15.078], [8.231, -0.212, 18.642], [3.678, 1.374, 13.855], [8.812, 1.892, 14.01], [3.786, 5.785, 13.926], [6.686, 2.047, 14.091], [7.802, 7.694, 11.21], [7.596, 7.9, 14.361], [9.25, 8.73, 16.408], [3.021, 9.75, 14.145], [9.612, 2.912, 16.529], [7.744, 7.275, 18.409]]}, "notes_on_the_results": {"known_limit": "Where our DFT code holds a lanthanide's 4f shell in the core, it uses pslibrary's PAW files with an added f projector. That projector was set by agreement with VASP, so a repeat in VASP isn't wholly independent. "}, "run_times": ["melt and quench of 2 cells with the learned potential PET-MAD, 64 runs (162 atoms): 3,016 to 5,166 s each on 4 vCPUs (AMD EPYC, Intel Xeon).", "r²SCAN relaxation in our DFT code, 126 runs (162 atoms): 286 to 3,027 s each on 16 vCPUs (AMD EPYC, Intel Xeon).", "HSE06 single point in our DFT code, 4 runs (162 atoms): 567 to 840 s each on 16 vCPUs (AMD EPYC)."]}